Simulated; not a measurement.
{"formula": "Hf3FePd12", "space_group": "P4/mmm", "property": "magnetic ground state among collinear orders", "method": {"name": "r²SCAN", "program": "dft", "known_error": "On metals of V to Ni other than oxides and halides in our tests, it told rightly whether a magnet has a net moment or is an antiferromagnet in 82 of 96, made strong magnets' net moments 14% too large on average, and gave moments to 13 of 22 that have no magnetic order. Its competing phases and elements may have used any of our builds. Put on one zero, their energies agreed within 0.13 meV per atom in nine of ten, but about one magnetic run in fifty ended in another state."}, "notes": ["The moments are spins alone, and a site's is that within a sphere whose radius is about 0.4 of its atom's shortest bond.", "A label such as Pd5 counts that element's sites, in the structure's order.", "The values with spin–orbit coupling rest on a further run, with no atom moved and the spins started along c. All the others leave it out.", "Plain r²SCAN's moments in the antiferromagnetic metals that we tested were about right where the measured ones are large, but 1 to 2 μB too high where those are about 2 μB or less. Plain r²SCAN also gives moments, small or large, to many metals that have no magnetic order."], "caution": "Some of these results are doubtful; see the notes after them.", "structure": {"cell": {"a": 3.958, "c": 15.782}, "sites": [["Hf", "1a", 0, 0, 0], ["Hf", "2g", 0, 0, 0.2567], ["Fe", "1b", 0, 0, 0.5], ["Pd", "1c", 0.5, 0.5, 0], ["Pd", "1d", 0.5, 0.5, 0.5], ["Pd", "2h", 0.5, 0.5, 0.2519], ["Pd", "4i", 0, 0.5, 0.126], ["Pd", "4i", 0, 0.5, 0.3789]], "relaxed_in": "r²SCAN", "starting_structure": "a calculated one from the Alexandria database"}, "values": {"magnetic_order": "antiferromagnetic", "kind_of_order_is_decided_in_this_method": true, "net_moment_μB_per_formula_unit": 0.0, "site_moments_μB": {"Fe": [3.67, -3.67], "Pd5": [0.06, -0.06, 0.0]}, "with_spin_orbit": {"sizes_of_spin_moments_μB": {"Fe": 3.67}}, "without_it_on_the_same_k_points": {"sizes_of_spin_moments_μB": {"Fe": 3.67}}, "list_of_orders": [{"order": "the ground state's order (spins opposed in half of the Fe–Fe pairs at 3.96 Å and all at 15.78 Å)", "energy_meV_per_magnetic_atom": -38}, {"order": "spins opposed in half of the Fe–Fe pairs at 3.96 Å and none at 15.78 Å", "energy_meV_per_magnetic_atom": -38}, {"order": "spins opposed in all of the Fe–Fe pairs at 3.96 Å and all at 15.78 Å", "energy_meV_per_magnetic_atom": -0.6}, {"order": "parallel spins", "energy_meV_per_magnetic_atom": 0}]}, "ground_state": {"method": "r²SCAN", "program": "dft", "energy_above_hull_meV_per_atom": 0}, "notes_on_the_results": {"notes": ["By their coarse meshes of k-points, the list's energies can be several meV off.", "Spins are opposed in half of the Fe–Fe pairs at 3.96 Å and in all at 5.60 Å. The spins form alternating (101) layers, 3.8 Å apart.", "This is the lowest state found from seven collinear starts. The list's distances and energies, per Fe, are from rougher runs with fewer k-points, on the structure relaxed from parallel spins. With the full k-points, and relaxed only where that promised a gain, this state lies 42 meV per Fe below parallel spins. Relaxing this order promised next to no gain, so its structure is the one to which the parallel start relaxed. The list leaves out further states, from +1.8 up."]}}